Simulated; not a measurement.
{"formula": "Hf4AuInC2", "space_group": "P-6m2", "property": "electric field gradients and quadrupole couplings", "method": {"name": "r²SCAN", "program": "dft", "known_error": "These runs use's own PAW data, which differ from the ground state's."}, "notes": ["The gradients are for atoms at rest. Vzz is the tensor's principal value of largest size. A coupling is the size of eQVzz/h, for the isotope's tabulated quadrupole moment Q (Stone, IAEA, INDC(NDS)-0833, 2021). A site's number counts its element's sites in the structure's order.", "Spin–orbit coupling is left out, which can move the gradients at and beside Hf, Au and In. In our tests it moved some heavy elements' by next to nothing, and Bi's in Bi₂Se₃ by over half."], "caution": "Some of these results are doubtful; see the notes after them.", "values": {"sites": {"Hf1": {"Vzz_1e21_V_per_m2": 11.2, "asymmetry": 0.0, "isotope": "177Hf", "quadrupole_coupling_size_MHz": 913, "highest_NQR_line_MHz": 196}, "Hf2": {"Vzz_1e21_V_per_m2": 3.04, "asymmetry": 0.0, "isotope": "177Hf", "quadrupole_coupling_size_MHz": 248, "highest_NQR_line_MHz": 53.1}, "Au": {"Vzz_1e21_V_per_m2": -42.7, "asymmetry": 0.0, "Vzz_axis": "along c", "isotope": "197Au", "quadrupole_coupling_size_MHz": 565, "highest_NQR_line_MHz": 282}, "In": {"Vzz_1e21_V_per_m2": -26.3, "asymmetry": 0.0, "isotope": "115In", "quadrupole_coupling_size_MHz": 491, "highest_NQR_line_MHz": 81.9}, "C": {"Vzz_1e21_V_per_m2": 0.18, "asymmetry": 0.0}}}, "structure": {"cell": {"a": 3.296, "c": 14.435}, "sites": [["Hf", "2g", 0, 0, 0.328], ["Hf", "2h", "1/3", "2/3", 0.1547], ["Au", "1a", 0, 0, 0], ["In", "1d", "1/3", "2/3", 0.5], ["C", "2i", "2/3", "1/3", 0.2438]], "relaxed_in": "r²SCAN", "starting_structure": "a calculated one from the Open Quantum Materials Database"}, "ground_state": {"method": "r²SCAN", "program": "dft", "energy_above_hull_meV_per_atom": 55, "magnetic_order": "none"}, "notes_on_the_results": {"notes": ["By Löwdin's projections in the DFT code, Au's d orbitals hold 9.56 electrons, and dxy + dx²−y² − (dxz + dyz)/2 − dz² is +0.08, with z along the axis of Vzz. These counts move charge from anions to cations, so they compare only between sites with like neighbours, and to about 0.03 electron. A positive imbalance makes Vzz more positive, but uneven p orbitals, which aren't counted, often outweigh it.", "The gradient at Au is less sure than the known error says. Those of linear gold(I) were 11 to 38% too small, and those of square-planar gold(III) up to 1.9 mm/s off, most of all where the measured one is near zero.", "At Hf1, Hf2, In and C, a coarser mesh of k-points may change the gradient by up to a quarter, or by 0.04 × 10²¹ V/m² where it is small."]}, "run_times": {"this_property": ["r²SCAN single point with electric field gradients (8 atoms, 3,750 k-points): 2.3 min on 4 vCPUs (Intel Xeon).", "r²SCAN single point with electric field gradients on a coarser k-mesh as a check (8 atoms, 1,805 k-points): 76 s on 4 vCPUs (Intel Xeon).", "r²SCAN single point (8 atoms, 900 k-points): 38 s on 4 vCPUs (AMD EPYC).", "Together these used 17 vCPU-minutes."]}}